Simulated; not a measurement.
{"series": "the reactions of one O vacancy (at O124, a vacancy of O) in a stack of amorphous Al₂O₃ on amorphous SiO₂, by the reagent", "what_changes": "the reagent", "about": "These values are gathered from the members' own records, and the series may have further members that aren't given here. A pair of members is compared in the methods that have both. The methods disagree on it if two put it in opposite orders, each by more than any stated margin, and it's otherwise too close to tell if one is within that margin. Signs are counted likewise. A percentage is null where the mean size is within the margin. Agreement between methods doesn't show that they're right.", "quantities": [{"quantity": "the barrier from the start, in eV", "methods_and_checks": [{"for": ["H that leaves"], "about": "Plane-wave PAW DFT, with waves that fade out about a cutoff of 510 eV and end at 561, the one k-point (¼, ¼, ¼) and 0.01 eV of Gaussian smearing. A learned potential proposed each route, and r²SCAN and HSE06 each relaxed its ends and its elastic band, unless a member's note says otherwise. The other hybrids are single points on HSE06's path, and the other functionals on r²SCAN's. Each member has its own lowest route, so the partner atoms can differ, as well as what the series changes. A route has a start and an end. Each is this route's own local minimum, with the reactants or the products side by side, and their lowest form can lie well under it. Against 10 measured activation energies of H₂'s reaction with dangling bonds and of the H's loss, with zero-point terms, HSE06 was 0.35 eV off on average (16% of their size). That missed our marks, but beat predicting no change between like cases. The others' mean misses were: HISS 0.36 eV (17%), r²SCAN 0.39 eV (18%). At the Si and Ge of a channel, its barriers counted from H₂ in the gas were on average 0.33 eV too low (21%), and its energies to free an H atom 0.48 eV too high (18%). Some of the measured barriers count from H₂ dissolved in the oxide, which could move that first error by 0.1 eV (6%) either way. Those are all in Si, SiGe, SiC or SiO₂, and no other material's, passivant's or step's energy was checked."}, {"for": ["HF", "H₂", "H₂O", "an H atom"], "about": "Plane-wave PAW DFT, with waves that fade out about a cutoff of 510 eV and end at 561, the one k-point (¼, ¼, ¼) and 0.01 eV of Gaussian smearing. A learned potential proposed each route, and r²SCAN and HSE06 each relaxed its ends and its elastic band, unless a member's note says otherwise. The other hybrids are single points on HSE06's path, and the other functionals on r²SCAN's. Each member has its own lowest route, so the partner atoms can differ, as well as what the series changes. A route has a start and an end. Each is this route's own local minimum, with the reactants or the products side by side, and their lowest form can lie well under it. A site alone was relaxed once from the clean stack's structure, with no search for lower forms. Against 10 measured activation energies of H₂'s reaction with dangling bonds and of the H's loss, with zero-point terms, HSE06 was 0.35 eV off on average (16% of their size). That missed our marks, but beat predicting no change between like cases. The others' mean misses were: HISS 0.36 eV (17%), r²SCAN 0.39 eV (18%). At the Si and Ge of a channel, its barriers counted from H₂ in the gas were on average 0.33 eV too low (21%), and its energies to free an H atom 0.48 eV too high (18%). Some of the measured barriers count from H₂ dissolved in the oxide, which could move that first error by 0.1 eV (6%) either way. Those are all in Si, SiGe, SiC or SiO₂, and no other material's, passivant's or step's energy was checked."}], "members": [{"member": "H that leaves", "note": "The step is Si–H–Si → Si–Si + H on a nearby anion, in a cell of charge +1.", "HSE06": 1.23, "HISS": 1.4, "r²SCAN": 1.24}, {"member": "HF", "note": "The step is Si–Si + HF → Si–F + H–Si.", "HSE06": 1.94, "HISS": 2.04, "r²SCAN": 1.82, "r²SCAN+rVV10": 1.81, "RPBE": 1.99}, {"member": "H₂", "note": "The step is Si–Si + H₂ → Si–H + H–Si.", "HSE06": 2.69, "HISS": 2.85, "r²SCAN": 2.65, "r²SCAN+rVV10": 2.65, "RPBE": 2.66}, {"member": "H₂O", "note": "The step is Si–Si + H₂O → Si–OH + H–Si. In HSE06 and r²SCAN the program warned that an end may lie above its minimum, which would make the barrier from it too low. In HSE06 the path passes a well of at least 0.75 eV, so it is more than one step, and only one of its tops was climbed. In HSE06 the path dips at least 0.75 eV under its end on that side of the top, so the barrier from that dip is higher. In r²SCAN the path passes a well of at least 0.36 eV, so it is more than one step, and only one of its tops was climbed. In r²SCAN the path dips at least 0.36 eV under its end on that side of the top, so the barrier from that dip is higher. In r²SCAN another route's end, with the products placed otherwise, lies 0.14 eV under this one's, so the barrier from there is that much higher.", "HSE06": 2.0, "HISS": 2.15, "r²SCAN": 1.94, "r²SCAN+rVV10": 1.94, "RPBE": 1.99}, {"member": "an H atom", "note": "The step is Si–Si + a free H atom → Si• + H–Si, or a bridge of H. In r²SCAN the start lies under 0.03 eV below the top, and so is hardly a minimum. In r²SCAN another route's start, with the reactants placed otherwise, lies 0.10 eV under this one's, so the barrier from there is that much higher.", "HSE06": 0.1, "HISS": 0.11, "LC-ωPBE": 0.11, "r²SCAN": 0.0, "r²SCAN+rVV10": 0.0, "RPBE": 0.06}], "agreement": {"margin": 0.05, "all methods": {"on_each_member's_sign": {"agree": 4, "disagree": 0, "too_close_to_tell": 1}, "on_each_pair's_order": {"agree": 9, "disagree": 0, "too_close_to_tell": 1}}, "HISS against HSE06": {"on_each_member's_sign": {"agree": 5, "disagree": 0}, "on_each_pair's_order": {"agree": 10, "disagree": 0}, "mean_difference": 0.118, "mean_absolute_difference_as_percent_of_the_mean_size": 7.4, "mean_absolute_difference_in_changes_between_members_as_percent_of_their_mean_size": 6.4}, "r²SCAN against HSE06": {"on_each_member's_sign": {"agree": 4, "disagree": 0, "too_close_to_tell": 1}, "on_each_pair's_order": {"agree": 10, "disagree": 0}, "mean_difference": -0.062, "mean_absolute_difference_as_percent_of_the_mean_size": 4.1, "mean_absolute_difference_in_changes_between_members_as_percent_of_their_mean_size": 5.4}, "r²SCAN+rVV10 against HSE06": {"on_each_member's_sign": {"agree": 3, "disagree": 0, "too_close_to_tell": 1}, "on_each_pair's_order": {"agree": 6, "disagree": 0}, "mean_difference": -0.0825, "mean_absolute_difference_as_percent_of_the_mean_size": 4.9, "mean_absolute_difference_in_changes_between_members_as_percent_of_their_mean_size": 4.0}, "RPBE against HSE06": {"on_each_member's_sign": {"agree": 4, "disagree": 0}, "on_each_pair's_order": {"agree": 5, "disagree": 0, "too_close_to_tell": 1}, "mean_difference": -0.0075, "mean_absolute_difference_as_percent_of_the_mean_size": 1.9, "mean_absolute_difference_in_changes_between_members_as_percent_of_their_mean_size": 3.7}}}, {"quantity": "the reverse barrier, in eV", "methods_and_checks": [{"for": ["H that leaves"], "about": "Plane-wave PAW DFT, with waves that fade out about a cutoff of 510 eV and end at 561, the one k-point (¼, ¼, ¼) and 0.01 eV of Gaussian smearing. A learned potential proposed each route, and r²SCAN and HSE06 each relaxed its ends and its elastic band, unless a member's note says otherwise. The other hybrids are single points on HSE06's path, and the other functionals on r²SCAN's. Each member has its own lowest route, so the partner atoms can differ, as well as what the series changes. A route has a start and an end. Each is this route's own local minimum, with the reactants or the products side by side, and their lowest form can lie well under it. Against 10 measured activation energies of H₂'s reaction with dangling bonds and of the H's loss, with zero-point terms, HSE06 was 0.35 eV off on average (16% of their size). That missed our marks, but beat predicting no change between like cases. The others' mean misses were: HISS 0.36 eV (17%), r²SCAN 0.39 eV (18%). At the Si and Ge of a channel, its barriers counted from H₂ in the gas were on average 0.33 eV too low (21%), and its energies to free an H atom 0.48 eV too high (18%). Some of the measured barriers count from H₂ dissolved in the oxide, which could move that first error by 0.1 eV (6%) either way. Those are all in Si, SiGe, SiC or SiO₂, and no other material's, passivant's or step's energy was checked."}, {"for": ["HF", "H₂", "H₂O", "an H atom"], "about": "Plane-wave PAW DFT, with waves that fade out about a cutoff of 510 eV and end at 561, the one k-point (¼, ¼, ¼) and 0.01 eV of Gaussian smearing. A learned potential proposed each route, and r²SCAN and HSE06 each relaxed its ends and its elastic band, unless a member's note says otherwise. The other hybrids are single points on HSE06's path, and the other functionals on r²SCAN's. Each member has its own lowest route, so the partner atoms can differ, as well as what the series changes. A route has a start and an end. Each is this route's own local minimum, with the reactants or the products side by side, and their lowest form can lie well under it. A site alone was relaxed once from the clean stack's structure, with no search for lower forms. Against 10 measured activation energies of H₂'s reaction with dangling bonds and of the H's loss, with zero-point terms, HSE06 was 0.35 eV off on average (16% of their size). That missed our marks, but beat predicting no change between like cases. The others' mean misses were: HISS 0.36 eV (17%), r²SCAN 0.39 eV (18%). At the Si and Ge of a channel, its barriers counted from H₂ in the gas were on average 0.33 eV too low (21%), and its energies to free an H atom 0.48 eV too high (18%). Some of the measured barriers count from H₂ dissolved in the oxide, which could move that first error by 0.1 eV (6%) either way. Those are all in Si, SiGe, SiC or SiO₂, and no other material's, passivant's or step's energy was checked."}], "members": [{"member": "H that leaves", "note": "The step is Si–H–Si → Si–Si + H on a nearby anion, in a cell of charge +1.", "HSE06": 1.2, "HISS": 1.35, "r²SCAN": 1.04}, {"member": "HF", "note": "The step is Si–Si + HF → Si–F + H–Si.", "HSE06": 1.85, "HISS": 2.04, "r²SCAN": 1.87, "r²SCAN+rVV10": 1.85, "RPBE": 1.69}, {"member": "H₂", "note": "The step is Si–Si + H₂ → Si–H + H–Si.", "HSE06": 1.83, "HISS": 2.02, "r²SCAN": 1.78, "r²SCAN+rVV10": 1.77, "RPBE": 1.66}, {"member": "H₂O", "note": "The step is Si–Si + H₂O → Si–OH + H–Si. In HSE06 and r²SCAN the program warned that an end may lie above its minimum, which would make the barrier from it too low. In HSE06 the path passes a well of at least 0.75 eV, so it is more than one step, and only one of its tops was climbed. In HSE06 the path dips at least 0.75 eV under its end on that side of the top, so the barrier from that dip is higher. In r²SCAN the path passes a well of at least 0.36 eV, so it is more than one step, and only one of its tops was climbed. In r²SCAN the path dips at least 0.36 eV under its end on that side of the top, so the barrier from that dip is higher. In r²SCAN another route's end, with the products placed otherwise, lies 0.14 eV under this one's, so the barrier from there is that much higher.", "HSE06": 1.25, "HISS": 1.48, "r²SCAN": 1.24, "r²SCAN+rVV10": 1.22, "RPBE": 0.98}, {"member": "an H atom", "note": "The step is Si–Si + a free H atom → Si• + H–Si, or a bridge of H. In r²SCAN the start lies under 0.03 eV below the top, and so is hardly a minimum. In r²SCAN another route's start, with the reactants placed otherwise, lies 0.10 eV under this one's, so the barrier from there is that much higher.", "HSE06": 0.36, "HISS": 0.33, "LC-ωPBE": 0.34, "r²SCAN": 0.39, "r²SCAN+rVV10": 0.38, "RPBE": 0.43}], "agreement": {"margin": 0.05, "all methods": {"on_each_member's_sign": {"agree": 5, "disagree": 0}, "on_each_pair's_order": {"agree": 8, "disagree": 0, "too_close_to_tell": 2}}, "HISS against HSE06": {"on_each_member's_sign": {"agree": 5, "disagree": 0}, "on_each_pair's_order": {"agree": 8, "disagree": 0, "too_close_to_tell": 2}, "mean_difference": 0.146, "mean_absolute_difference_as_percent_of_the_mean_size": 12.2, "mean_absolute_difference_in_changes_between_members_as_percent_of_their_mean_size": 15.5}, "r²SCAN against HSE06": {"on_each_member's_sign": {"agree": 5, "disagree": 0}, "on_each_pair's_order": {"agree": 8, "disagree": 0, "too_close_to_tell": 2}, "mean_difference": -0.034, "mean_absolute_difference_as_percent_of_the_mean_size": 4.2, "mean_absolute_difference_in_changes_between_members_as_percent_of_their_mean_size": 12.5}, "r²SCAN+rVV10 against HSE06": {"on_each_member's_sign": {"agree": 4, "disagree": 0}, "on_each_pair's_order": {"agree": 5, "disagree": 0, "too_close_to_tell": 1}, "mean_difference": -0.0175, "mean_absolute_difference_as_percent_of_the_mean_size": 2.1, "mean_absolute_difference_in_changes_between_members_as_percent_of_their_mean_size": 5.3}, "RPBE against HSE06": {"on_each_member's_sign": {"agree": 4, "disagree": 0}, "on_each_pair's_order": {"agree": 5, "disagree": 0, "too_close_to_tell": 1}, "mean_difference": -0.133, "mean_absolute_difference_as_percent_of_the_mean_size": 12.7, "mean_absolute_difference_in_changes_between_members_as_percent_of_their_mean_size": 20.4}}}, {"quantity": "the reaction energy, in eV", "methods_and_checks": [{"for": ["H that leaves"], "about": "Plane-wave PAW DFT, with waves that fade out about a cutoff of 510 eV and end at 561, the one k-point (¼, ¼, ¼) and 0.01 eV of Gaussian smearing. A learned potential proposed each route, and r²SCAN and HSE06 each relaxed its ends and its elastic band, unless a member's note says otherwise. The other hybrids are single points on HSE06's path, and the other functionals on r²SCAN's. Each member has its own lowest route, so the partner atoms can differ, as well as what the series changes. A route has a start and an end. Each is this route's own local minimum, with the reactants or the products side by side, and their lowest form can lie well under it. Against 10 measured activation energies of H₂'s reaction with dangling bonds and of the H's loss, with zero-point terms, HSE06 was 0.35 eV off on average (16% of their size). That missed our marks, but beat predicting no change between like cases. The others' mean misses were: HISS 0.36 eV (17%), r²SCAN 0.39 eV (18%). At the Si and Ge of a channel, its barriers counted from H₂ in the gas were on average 0.33 eV too low (21%), and its energies to free an H atom 0.48 eV too high (18%). Some of the measured barriers count from H₂ dissolved in the oxide, which could move that first error by 0.1 eV (6%) either way. Those are all in Si, SiGe, SiC or SiO₂, and no other material's, passivant's or step's energy was checked."}, {"for": ["HF", "H₂", "H₂O", "an H atom"], "about": "Plane-wave PAW DFT, with waves that fade out about a cutoff of 510 eV and end at 561, the one k-point (¼, ¼, ¼) and 0.01 eV of Gaussian smearing. A learned potential proposed each route, and r²SCAN and HSE06 each relaxed its ends and its elastic band, unless a member's note says otherwise. The other hybrids are single points on HSE06's path, and the other functionals on r²SCAN's. Each member has its own lowest route, so the partner atoms can differ, as well as what the series changes. A route has a start and an end. Each is this route's own local minimum, with the reactants or the products side by side, and their lowest form can lie well under it. A site alone was relaxed once from the clean stack's structure, with no search for lower forms. Against 10 measured activation energies of H₂'s reaction with dangling bonds and of the H's loss, with zero-point terms, HSE06 was 0.35 eV off on average (16% of their size). That missed our marks, but beat predicting no change between like cases. The others' mean misses were: HISS 0.36 eV (17%), r²SCAN 0.39 eV (18%). At the Si and Ge of a channel, its barriers counted from H₂ in the gas were on average 0.33 eV too low (21%), and its energies to free an H atom 0.48 eV too high (18%). Some of the measured barriers count from H₂ dissolved in the oxide, which could move that first error by 0.1 eV (6%) either way. Those are all in Si, SiGe, SiC or SiO₂, and no other material's, passivant's or step's energy was checked."}], "members": [{"member": "H that leaves", "note": "The step is Si–H–Si → Si–Si + H on a nearby anion, in a cell of charge +1.", "HSE06": 0.03, "HISS": 0.05, "r²SCAN": 0.2}, {"member": "HF", "note": "The step is Si–Si + HF → Si–F + H–Si.", "HSE06": 0.08, "HISS": 0.0, "r²SCAN": -0.05, "r²SCAN+rVV10": -0.05, "RPBE": 0.31}, {"member": "H₂", "note": "The step is Si–Si + H₂ → Si–H + H–Si.", "HSE06": 0.86, "HISS": 0.83, "r²SCAN": 0.86, "r²SCAN+rVV10": 0.88, "RPBE": 1.0}, {"member": "H₂O", "note": "The step is Si–Si + H₂O → Si–OH + H–Si. In HSE06 and r²SCAN the program warned that an end may lie above its minimum, which would make the barrier from it too low. In HSE06 the path passes a well of at least 0.75 eV, so it is more than one step, and only one of its tops was climbed. In HSE06 the path dips at least 0.75 eV under its end on that side of the top, so the barrier from that dip is higher. In r²SCAN the path passes a well of at least 0.36 eV, so it is more than one step, and only one of its tops was climbed. In r²SCAN the path dips at least 0.36 eV under its end on that side of the top, so the barrier from that dip is higher. In r²SCAN another route's end, with the products placed otherwise, lies 0.14 eV under this one's, so the barrier from there is that much higher.", "HSE06": 0.75, "HISS": 0.67, "r²SCAN": 0.7, "r²SCAN+rVV10": 0.72, "RPBE": 1.01}, {"member": "an H atom", "note": "The step is Si–Si + a free H atom → Si• + H–Si, or a bridge of H. In r²SCAN the start lies under 0.03 eV below the top, and so is hardly a minimum. In r²SCAN another route's start, with the reactants placed otherwise, lies 0.10 eV under this one's, so the barrier from there is that much higher.", "HSE06": -0.26, "HISS": -0.22, "LC-ωPBE": -0.22, "r²SCAN": -0.39, "r²SCAN+rVV10": -0.38, "RPBE": -0.37}], "agreement": {"margin": 0.05, "all methods": {"on_each_member's_sign": {"agree": 3, "disagree": 0, "too_close_to_tell": 2}, "on_each_pair's_order": {"agree": 8, "disagree": 0, "too_close_to_tell": 2}}, "HISS against HSE06": {"on_each_member's_sign": {"agree": 3, "disagree": 0, "too_close_to_tell": 2}, "on_each_pair's_order": {"agree": 9, "disagree": 0, "too_close_to_tell": 1}, "mean_difference": -0.026, "mean_absolute_difference_as_percent_of_the_mean_size": 12.6, "mean_absolute_difference_in_changes_between_members_as_percent_of_their_mean_size": 11.5}, "r²SCAN against HSE06": {"on_each_member's_sign": {"agree": 3, "disagree": 0, "too_close_to_tell": 2}, "on_each_pair's_order": {"agree": 9, "disagree": 0, "too_close_to_tell": 1}, "mean_difference": -0.028, "mean_absolute_difference_as_percent_of_the_mean_size": 24.2, "mean_absolute_difference_in_changes_between_members_as_percent_of_their_mean_size": 24.7}, "r²SCAN+rVV10 against HSE06": {"on_each_member's_sign": {"agree": 3, "disagree": 0, "too_close_to_tell": 1}, "on_each_pair's_order": {"agree": 6, "disagree": 0}, "mean_difference": -0.065, "mean_absolute_difference_as_percent_of_the_mean_size": 15.4, "mean_absolute_difference_in_changes_between_members_as_percent_of_their_mean_size": 13.4}, "RPBE against HSE06": {"on_each_member's_sign": {"agree": 4, "disagree": 0}, "on_each_pair's_order": {"agree": 5, "disagree": 0, "too_close_to_tell": 1}, "mean_difference": 0.13, "mean_absolute_difference_as_percent_of_the_mean_size": 37.9, "mean_absolute_difference_in_changes_between_members_as_percent_of_their_mean_size": 29.8}}}, {"quantity": "the top's height over the separated reactants, with the site neutral, any molecule in the gas and any carrier at the band edge of amorphous Al₂O₃, in eV", "methods_and_checks": ["Plane-wave PAW DFT, with waves that fade out about a cutoff of 510 eV and end at 561, the one k-point (¼, ¼, ¼) and 0.01 eV of Gaussian smearing. A learned potential proposed each route, and r²SCAN and HSE06 each relaxed its ends and its elastic band, unless a member's note says otherwise. The other hybrids are single points on HSE06's path, and the other functionals on r²SCAN's. Each member has its own lowest route, so the partner atoms can differ, as well as what the series changes. A route has a start and an end. Each is this route's own local minimum, with the reactants or the products side by side, and their lowest form can lie well under it. A site alone was relaxed once from the clean stack's structure, with no search for lower forms. Against 10 measured activation energies of H₂'s reaction with dangling bonds and of the H's loss, with zero-point terms, HSE06 was 0.35 eV off on average (16% of their size). That missed our marks, but beat predicting no change between like cases. The others' mean misses were: HISS 0.36 eV (17%), r²SCAN 0.39 eV (18%). At the Si and Ge of a channel, its barriers counted from H₂ in the gas were on average 0.33 eV too low (21%), and its energies to free an H atom 0.48 eV too high (18%). Some of the measured barriers count from H₂ dissolved in the oxide, which could move that first error by 0.1 eV (6%) either way. Those are all in Si, SiGe, SiC or SiO₂, and no other material's, passivant's or step's energy was checked."], "members": [{"member": "HF", "note": "The step is Si–Si + HF → Si–F + H–Si.", "HSE06": 1.78, "HISS": 1.84, "r²SCAN": 1.47, "r²SCAN+rVV10": 1.31, "RPBE": 2.1}, {"member": "H₂", "note": "The step is Si–Si + H₂ → Si–H + H–Si.", "HSE06": 2.74, "HISS": 2.87, "r²SCAN": 2.64, "r²SCAN+rVV10": 2.56, "RPBE": 2.85}, {"member": "H₂O", "note": "The step is Si–Si + H₂O → Si–OH + H–Si. In HSE06 and r²SCAN the program warned that an end may lie above its minimum, which would make the barrier from it too low. In HSE06 the path passes a well of at least 0.75 eV, so it is more than one step, and only one of its tops was climbed. In HSE06 the path dips at least 0.75 eV under its end on that side of the top, so the barrier from that dip is higher. In r²SCAN the path passes a well of at least 0.36 eV, so it is more than one step, and only one of its tops was climbed. In r²SCAN the path dips at least 0.36 eV under its end on that side of the top, so the barrier from that dip is higher. In r²SCAN another route's end, with the products placed otherwise, lies 0.14 eV under this one's, so the barrier from there is that much higher.", "HSE06": 1.89, "HISS": 1.99, "r²SCAN": 1.61, "r²SCAN+rVV10": 1.41, "RPBE": 2.25}, {"member": "an H atom", "note": "The step is Si–Si + a free H atom → Si• + H–Si, or a bridge of H. In r²SCAN the start lies under 0.03 eV below the top, and so is hardly a minimum. In r²SCAN another route's start, with the reactants placed otherwise, lies 0.10 eV under this one's, so the barrier from there is that much higher.", "HSE06": 0.1, "HISS": 0.11, "LC-ωPBE": 0.13, "r²SCAN": -0.06, "r²SCAN+rVV10": -0.14, "RPBE": 0.2}], "agreement": {"margin": 0.05, "all methods": {"on_each_member's_sign": {"agree": 3, "disagree": 1}, "on_each_pair's_order": {"agree": 6, "disagree": 0}}, "HISS against HSE06": {"on_each_member's_sign": {"agree": 4, "disagree": 0}, "on_each_pair's_order": {"agree": 6, "disagree": 0}, "mean_difference": 0.075, "mean_absolute_difference_as_percent_of_the_mean_size": 4.6, "mean_absolute_difference_in_changes_between_members_as_percent_of_their_mean_size": 5.0}, "r²SCAN against HSE06": {"on_each_member's_sign": {"agree": 3, "disagree": 1}, "on_each_pair's_order": {"agree": 6, "disagree": 0}, "mean_difference": -0.212, "mean_absolute_difference_as_percent_of_the_mean_size": 13.1, "mean_absolute_difference_in_changes_between_members_as_percent_of_their_mean_size": 9.3}, "r²SCAN+rVV10 against HSE06": {"on_each_member's_sign": {"agree": 3, "disagree": 1}, "on_each_pair's_order": {"agree": 6, "disagree": 0}, "mean_difference": -0.343, "mean_absolute_difference_as_percent_of_the_mean_size": 21.0, "mean_absolute_difference_in_changes_between_members_as_percent_of_their_mean_size": 14.1}, "RPBE against HSE06": {"on_each_member's_sign": {"agree": 4, "disagree": 0}, "on_each_pair's_order": {"agree": 6, "disagree": 0}, "mean_difference": 0.223, "mean_absolute_difference_as_percent_of_the_mean_size": 13.7, "mean_absolute_difference_in_changes_between_members_as_percent_of_their_mean_size": 12.3}}}]}